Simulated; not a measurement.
{"material": "amorphous SiO₂/largely crystalline HfO₂ with an oxide layer of 50% B and 50% Ca, at 10.9×10¹⁴ cations/cm²", "family": "thinner and thicker dipole layers between amorphous silica and largely crystalline hafnia", "design": {"dopant": "B", "codopant": "Ca", "share": 50, "cations": 12}, "added_cations_1e14_per_cm2": {"B": 5.44, "Ca": 5.44}, "method": "Learned potentials made this structure. NEP89 quenched the two films, and PET-MAD relaxed them, and then, with every mass set to 25 u, melted the middle of the stack at 5000 K, held it at 3200 K for 4.5 ps, cooled it to 1400 K in 9 ps and then to 100 K, and relaxed it. r²SCAN at 500 eV (PAW, Γ point, dipole correction) then relaxed it for up to 12 steps, towards 0.12 eV/Å. Atoms tagged 0 stayed where the potentials put them, and those tagged 2 moved as one body. The undoped stacks' and crystalline oxides' values were calculated beforehand in the DFT code, with the same PAW files. A threshold shift is the vacuum step of a blank, which is the same stack with a layer of HfO₂, less this stack's. The blank's layer has as many cations as this one. What HSE06 adds to the blank is taken from a blank with eight. No cell was tested for whether bonds still join the silica to the hafnia.", "check_against_measurements": "At this dose the method failed its check. With La, Al and Y, mean shifts from the blank were 0.37 V off, where predicting no shift gives 0.29, though the three came out in the measured order. From the stack with no layer, which wasn't the check's zero, they were 0.20 V off. The measured values were interpolated or scaled from other doses, and the other elements and quantities are unchecked at this one. No measured shift was compared for B. No measured shift was compared for Ca.", "limits": "There is no silicon channel, gate metal or fixed charge, and the layer was put at the interface by hand. The potentials have no explicit long-range electrostatics. PET-MAD's energies favour large dipoles more than r²SCAN's do, so it probably exaggerates differences between layers. The slab's free faces can set its gap. The melt's height is fixed by an assumed volume for each oxide, which the added thickness mostly repeats.", "note": "This is one small glass. Its step scatters from glass to glass by 0.6 to 1.2 V, depending on the layer, so only the mean of many is a prediction. A state's shares are as the DFT code divides it among the atoms, and another division would give other shares.", "zero_of_the_shifts": "The blank only adds HfO₂ to HfO₂, which should shift nothing, yet its vacuum step lies 0.41 ± 0.05 V from that of the stack with no layer, for an unknown cause. So the zero of these shifts is unsure by about that much, and those from the blank were mostly more negative than the measured ones.", "threshold_shift_of_all_cells_V": {"mean": -0.853, "standard_error": 0.074, "cells": 128, "mean_from_the_stack_with_no_layer": -0.443}, "r2SCAN": {"vacuum_step_hafnia_less_silica_eV": -1.163, "slab_gap_eV": 3.779, "highest_filled_state_shares": {"O": 0.94, "Si": 0.04, "Hf": 0.0, "Ca": 0.02, "B": 0.01}, "lowest_empty_state_shares": {"O": 0.39, "Si": 0.0, "Hf": 0.6, "Ca": 0.01, "B": 0.0}, "threshold_shift_V": -0.123, "largest_force_left_eV_per_angstrom": 0.099, "dopants": {"B": {"effective_coordination_number": 2.88, "oxygen_bond_angstrom": 1.375, "share_of_its_oxygens_on_Si": 0.33, "share_of_its_oxygens_on_Hf": 0.56}, "Ca": {"effective_coordination_number": 4.81, "oxygen_bond_angstrom": 2.326, "share_of_its_oxygens_on_Si": 0.24, "share_of_its_oxygens_on_Hf": 0.68}}, "Si_O_Si_bridges": 43, "oxygens_on_one_Si": 10, "O_O_bonds": 0}, "structure_from_the_learned_potentials": {"cell_angstrom": [10.5, 10.5, 30.0], "elements": "O O Si Si Si Si O Si O O O Si O O O O O O O O Si Si Si Si O O O O O O O Si O O O O O O Si O Si O O O Si Si Si Si O O Si Si Si O O O Si O O O O O O Si Si Si O O O O O O Hf O O O Hf O Hf O O Hf Hf O Hf O O O O Hf O Hf Hf O O O O O O O O O O O O O O O O Hf O O Hf Hf O Hf O O O O Hf Hf Hf O Hf Hf Hf Hf O O O O O O Hf O O O O Hf Hf O O Hf Ca O O O Ca O O Ca B O Ca O O O O O O O B B O Ca Ca O B B B", "tags": "010000111110011101010010010000100010011011011011111011111011000100110000112111222221222122211122112221212111111212222112121212211211222112112121111111111111111111111111111", "positions_angstrom": [[1.488, 1.186, 7.1], [3.789, 1.326, 10.329], [5.208, 3.607, 6.444], [2.001, 6.512, 8.665], [0.108, 1.765, 7.794], [2.524, 10.424, 6.874], [10.334, 3.891, 11.645], [6.694, 0.415, 12.298], [3.787, 3.023, 12.599], [0.588, 1.697, 14.106], [6.346, 2.025, 12.205], [10.142, 4.735, 8.094], [2.964, 9.984, 8.393], [7.266, 7.855, 10.589], [5.139, 9.325, 9.794], [5.329, 10.318, 12.929], [0.076, 7.246, 5.3], [9.862, 4.91, 14.153], [6.92, 10.474, 6.312], [3.908, 8.989, 14.665], [5.449, 0.636, 6.646], [6.545, 5.991, 6.586], [3.749, 4.475, 13.398], [3.738, 6.014, 6.309], [5.057, 3.62, 8.06], [6.534, 3.843, 10.204], [7.717, 6.801, 5.83], [5.443, 2.107, 5.967], [2.614, 6.814, 5.476], [1.752, 9.341, 5.942], [2.37, 6.669, 10.22], [5.653, 4.68, 9.124], [9.348, 0.839, 7.285], [1.266, 7.563, 7.669], [3.153, 5.576, 12.389], [9.539, 5.99, 7.274], [3.376, 6.123, 7.894], [2.549, 0.004, 13.159], [9.349, 4.773, 12.646], [9.103, 8.836, 6.415], [1.111, 0.795, 12.948], [0.186, 2.0, 9.417], [10.342, 3.314, 7.314], [8.512, 2.246, 10.773], [7.288, 3.09, 11.399], [9.23, 7.217, 6.23], [2.953, 2.434, 11.255], [3.98, 10.431, 13.922], [4.665, 5.461, 10.136], [9.246, 4.28, 9.354], [9.82, 3.075, 10.318], [4.172, 0.146, 9.271], [3.199, 5.37, 10.785], [7.868, 3.997, 12.617], [9.004, 6.193, 11.896], [8.659, 8.598, 12.723], [7.882, 7.355, 12.028], [7.96, 9.428, 8.51], [2.699, 3.835, 10.449], [7.133, 10.439, 10.833], [6.523, 4.466, 6.018], [3.907, 4.44, 5.881], [3.986, 0.092, 6.127], [6.828, 9.234, 9.801], [1.427, 7.761, 6.052], [8.323, 10.082, 7.083], [5.267, 4.954, 13.817], [2.869, 4.245, 14.75], [5.176, 6.732, 6.119], [1.083, 5.178, 8.705], [6.45, 5.825, 8.236], [5.37, 0.556, 8.266], [7.591, 1.882, 20.693], [7.156, 8.421, 19.408], [7.556, 4.231, 22.877], [2.276, 5.528, 21.002], [4.313, 7.926, 16.159], [9.394, 8.042, 20.624], [7.557, 8.012, 24.256], [0.562, 6.766, 22.675], [4.057, 4.237, 22.887], [5.807, 5.348, 23.161], [4.055, 8.015, 24.262], [9.64, 0.979, 17.4], [5.807, 0.104, 23.169], [0.557, 4.236, 22.887], [9.306, 1.466, 24.649], [7.056, 0.738, 15.82], [2.306, 1.471, 24.656], [4.056, 2.767, 24.28], [5.807, 1.468, 24.647], [0.531, 6.957, 20.512], [7.73, 6.833, 20.49], [3.968, 0.434, 18.951], [2.307, 9.163, 24.693], [2.306, 3.916, 24.7], [2.304, 0.327, 21.025], [0.557, 3.056, 19.013], [9.303, 3.912, 24.698], [0.559, 9.49, 22.877], [4.049, 1.518, 22.694], [4.294, 8.398, 19.419], [2.305, 6.721, 24.64], [4.242, 1.168, 14.916], [7.555, 1.514, 22.691], [1.464, 1.424, 16.876], [9.28, 3.874, 16.97], [5.821, 5.989, 20.935], [0.52, 7.439, 16.5], [7.992, 2.294, 17.082], [2.273, 4.266, 16.987], [4.045, 6.766, 22.676], [5.732, 9.738, 19.218], [0.558, 8.013, 24.261], [5.809, 9.159, 24.688], [2.307, 0.109, 23.174], [7.557, 9.486, 22.87], [2.575, 8.591, 17.322], [2.241, 8.079, 20.789], [4.055, 9.49, 22.877], [2.423, 9.514, 19.394], [0.556, 2.766, 24.281], [4.04, 1.865, 20.513], [9.308, 6.716, 24.628], [0.551, 1.752, 20.586], [9.307, 5.347, 23.16], [2.306, 5.353, 23.165], [3.931, 6.752, 20.549], [5.935, 0.288, 20.928], [5.81, 3.913, 24.699], [7.05, 0.467, 18.134], [0.829, 0.417, 18.949], [5.805, 6.719, 24.627], [0.558, 1.518, 22.694], [7.556, 2.764, 24.277], [2.302, 2.89, 20.8], [9.207, 0.456, 20.892], [9.305, 9.157, 24.686], [0.534, 5.605, 18.994], [9.418, 4.302, 19.257], [9.308, 0.103, 23.17], [6.289, 3.219, 16.625], [7.555, 6.76, 22.673], [2.279, 4.303, 19.178], [9.436, 6.004, 16.067], [10.394, 10.226, 12.556], [1.573, 1.722, 11.647], [6.677, 6.733, 12.957], [9.241, 9.605, 19.022], [7.79, 2.916, 18.944], [9.363, 5.544, 21.024], [0.634, 3.183, 15.561], [2.855, 4.975, 15.99], [5.666, 9.476, 16.977], [3.604, 1.808, 16.978], [9.331, 2.972, 20.889], [5.804, 2.862, 20.71], [0.753, 8.323, 18.721], [3.356, 6.21, 16.026], [7.89, 5.666, 18.863], [5.822, 6.899, 15.177], [8.091, 0.329, 13.146], [0.489, 1.006, 17.661], [6.585, 0.018, 16.836], [3.887, 3.039, 18.843], [5.812, 4.351, 18.743], [5.97, 2.53, 14.528], [3.836, 5.666, 18.927], [1.259, 8.042, 17.401], [9.088, 9.908, 12.804], [5.928, 6.246, 14.001]]}, "structure_after_r2SCAN": {"cell_angstrom": [10.5, 10.5, 30.0], "elements": "O O Si Si Si Si O Si O O O Si O O O O O O O O Si Si Si Si O O O O O O O Si O O O O O O Si O Si O O O Si Si Si Si O O Si Si Si O O O Si O O O O O O Si Si Si O O O O O O Hf O O O Hf O Hf O O Hf Hf O Hf O O O O Hf O Hf Hf O O O O O O O O O O O O O O O O Hf O O Hf Hf O Hf O O O O Hf Hf Hf O Hf Hf Hf Hf O O O O O O Hf O O O O Hf Hf O O Hf Ca O O O Ca O O Ca B O Ca O O O O O O O B B O Ca Ca O B B B", "tags": "010000111110011101010010010000100010011011011011111011111011000100110000112111222221222122211122112221212111111212222112121212211211222112112121111111111111111111111111111", "positions_angstrom": [[1.488, 1.186, 7.1], [3.822, 1.339, 10.302], [5.208, 3.607, 6.444], [2.001, 6.512, 8.665], [0.108, 1.765, 7.794], [2.524, 10.424, 6.874], [10.374, 3.835, 11.647], [6.809, 0.365, 12.251], [3.879, 2.99, 12.527], [0.644, 1.559, 14.087], [6.417, 1.967, 12.192], [10.142, 4.735, 8.094], [2.964, 9.984, 8.393], [7.303, 7.821, 10.518], [5.149, 9.324, 9.789], [5.468, 10.204, 12.86], [0.076, 7.246, 5.3], [9.894, 4.867, 14.142], [6.92, 10.474, 6.312], [4.103, 8.899, 14.632], [5.449, 0.636, 6.646], [6.545, 5.991, 6.586], [3.891, 4.424, 13.333], [3.738, 6.014, 6.309], [5.057, 3.62, 8.06], [6.53, 3.832, 10.207], [7.717, 6.801, 5.83], [5.443, 2.107, 5.967], [2.614, 6.814, 5.476], [1.752, 9.341, 5.942], [2.37, 6.658, 10.224], [5.653, 4.68, 9.124], [9.348, 0.839, 7.285], [1.266, 7.563, 7.669], [3.242, 5.555, 12.393], [9.539, 5.99, 7.274], [3.376, 6.123, 7.894], [2.688, -0.053, 13.151], [9.393, 4.737, 12.638], [9.103, 8.836, 6.415], [1.219, 0.691, 12.928], [0.215, 1.995, 9.412], [10.342, 3.314, 7.314], [8.525, 2.236, 10.724], [7.31, 3.066, 11.377], [9.23, 7.217, 6.23], [2.986, 2.428, 11.232], [4.143, 10.339, 13.872], [4.668, 5.463, 10.126], [9.264, 4.281, 9.364], [9.844, 3.063, 10.31], [4.172, 0.146, 9.271], [3.209, 5.369, 10.786], [7.911, 3.956, 12.599], [9.068, 6.132, 11.829], [8.728, 8.55, 12.616], [7.953, 7.306, 11.932], [7.96, 9.428, 8.51], [2.692, 3.836, 10.454], [7.199, 10.42, 10.772], [6.523, 4.466, 6.018], [3.907, 4.44, 5.881], [3.986, 0.092, 6.127], [6.836, 9.212, 9.777], [1.427, 7.761, 6.052], [8.323, 10.082, 7.083], [5.416, 4.867, 13.736], [3.055, 4.169, 14.699], [5.176, 6.732, 6.119], [1.083, 5.178, 8.705], [6.45, 5.825, 8.236], [5.37, 0.556, 8.266], [8.045, 1.57, 20.596], [7.587, 8.131, 19.3], [8.009, 3.901, 22.772], [2.735, 5.224, 20.912], [4.582, 7.798, 16.086], [9.823, 7.734, 20.57], [8.01, 7.682, 24.151], [1.015, 6.435, 22.57], [4.51, 3.906, 22.782], [6.26, 5.017, 23.056], [4.508, 7.684, 24.157], [9.986, 0.665, 17.386], [6.26, -0.227, 23.064], [1.01, 3.906, 22.782], [9.759, 1.136, 24.544], [7.319, 0.575, 15.725], [2.759, 1.14, 24.551], [4.509, 2.436, 24.175], [6.26, 1.138, 24.542], [0.968, 6.653, 20.433], [8.181, 6.531, 20.377], [4.374, 0.12, 18.861], [2.76, 8.833, 24.588], [2.76, 3.585, 24.595], [2.734, 0.003, 20.927], [1.012, 2.748, 18.933], [9.756, 3.581, 24.593], [1.012, 9.16, 22.772], [4.502, 1.187, 22.588], [4.706, 8.074, 19.239], [2.758, 6.39, 24.535], [4.474, 1.081, 14.848], [8.008, 1.183, 22.586], [1.759, 1.188, 16.724], [9.72, 3.581, 16.926], [6.282, 5.684, 20.806], [0.716, 7.237, 16.498], [8.389, 2.043, 16.993], [2.725, 3.988, 16.967], [4.498, 6.436, 22.571], [6.15, 9.431, 19.104], [1.012, 7.683, 24.156], [6.262, 8.829, 24.583], [2.76, -0.221, 23.069], [8.01, 9.156, 22.765], [2.836, 8.398, 17.204], [2.698, 7.767, 20.706], [4.508, 9.16, 22.772], [2.843, 9.201, 19.314], [1.01, 2.436, 24.176], [4.488, 1.541, 20.432], [9.761, 6.386, 24.524], [0.995, 1.433, 20.488], [9.76, 5.016, 23.056], [2.759, 5.023, 23.06], [4.381, 6.456, 20.443], [6.354, -0.043, 20.819], [6.263, 3.582, 24.594], [7.389, 0.231, 18.031], [1.28, 0.131, 18.818], [6.258, 6.389, 24.522], [1.011, 1.188, 22.589], [8.01, 2.434, 24.172], [2.749, 2.569, 20.736], [9.658, 0.14, 20.785], [9.758, 8.826, 24.581], [0.991, 5.298, 18.92], [9.878, 3.986, 19.163], [9.761, -0.227, 23.065], [6.768, 3.103, 16.551], [8.008, 6.429, 22.568], [2.728, 4.003, 19.134], [9.579, 5.772, 16.185], [10.528, 10.112, 12.49], [1.645, 1.668, 11.656], [6.735, 6.672, 12.821], [9.668, 9.289, 18.943], [8.209, 2.649, 18.864], [9.79, 5.224, 20.915], [1.004, 3.034, 15.51], [3.182, 4.804, 15.986], [5.993, 9.26, 16.86], [3.885, 1.503, 16.962], [9.775, 2.654, 20.796], [6.253, 2.536, 20.643], [1.15, 8.02, 18.708], [3.65, 6.047, 16.047], [8.407, 5.434, 18.698], [6.057, 6.77, 15.093], [8.236, 0.288, 13.048], [0.847, 0.726, 17.557], [6.897, -0.18, 16.736], [4.336, 2.728, 18.779], [6.244, 4.054, 18.701], [6.208, 2.485, 14.517], [4.284, 5.35, 18.856], [1.541, 7.806, 17.342], [9.209, 9.839, 12.718], [6.086, 6.15, 13.899]]}, "run_times": ["melt and quench of 2 cells with the learned potential PET-MAD, 64 runs (171 atoms): 2,069 to 6,524 s each on 4 vCPUs (AMD EPYC, Intel Xeon).", "r²SCAN relaxation, 128 runs (171 atoms): 123 to 849 s each on 16 vCPUs (AMD EPYC, Intel Xeon).", "HSE06 single point, 4 runs (171 atoms): 473 to 707 s each on 16 vCPUs (AMD EPYC)."]}